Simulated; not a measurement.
{"material": "amorphous Ta₅₈Ti₄₂ oxide", "family": "amorphous high-κ oxides", "design": {"base": "Ta", "second": "Ti", "second_percent": 42, "third": null, "third_percent": 0, "fourth": null, "fourth_percent": 0, "nitrogen": 0}, "nominal_atomic_percent": {"O": 69.6, "Ta": 17.63, "Ti": 12.77}, "method": "One cell of this glass, which learned potentials quenched from the melt and DFT then relaxed. One cell's values scatter about the glass's. Springs kept the hot anions from pairing. So fast a quench leaves more disorder than a real glass has, and the composition may really crystallise or unmix. VASP then calculated the cells in r²SCAN+rVV10 at one k-point, without spin. A cell counts as relaxed if no force is over 0.15 eV/Å. A learned potential proposes how the ions follow a strain or a field, and directions in which it slides are pinned. That can leave one cell's modulus a fifth too high. The moduli are Voigt's averages, an upper bound. Neighbours are counted within 1.32 times the cation's usual distance to its three nearest anions, and their means are over the cations. The mean bond length averages each kind of bond's median. The formation energy is from the elements' crystals and molecules, whose runs had their own cutoff and k-meshes, with no correction. The electrons' responses are plain r²SCAN's. The spectrum is of independent electrons on a finer mesh, with the empty bands raised by HSE06's shift. Tauc's line is fitted where α is 30,000 to 200,000 per cm, and no gap is given where it ends well below the cells' lowest transitions. The index is at 633 nm, from ε∞ in a finite field, with that spectrum's dispersion.", "check_against_measurements": {"summary": "Against measurements on dense films and bulk glasses of oxides and oxynitrides, this method's mean error, and its root-mean-square error in a change, were: density 1% low and 5% (45 cases); Young's modulus 18% low and 21% (29 cases); index 1% high and 3% (34 cases); dielectric constant κ 3% low and 37% (76 cases); Tauc gap 13% low and 23% (31 cases, and 1 with no value). Over amorphous materials of all sorts, they were 1% high and 2% for 50 bond lengths, and 1% high and 13% for 53 coordination numbers. No formation energy or thermal conductivity was compared.", "properties": {"density": {"bar": "met", "least_change_taken_as_resolved": "12%"}, "Young's modulus": {"bar": "missed, with an error in a change of 21% (23% among films), against a bar of 11% and 64% for predicting no change", "least_change_taken_as_resolved": "26%"}, "refractive index": {"bar": "missed, with an error in a change of 4.1% among films, against a bar of 3.5% and 19% for predicting no change", "least_change_taken_as_resolved": "7%"}, "dielectric constant κ": {"bar": "missed, with an error in a change of 37% (45% among films), against a bar of 15% and 90% for predicting no change", "least_change_taken_as_resolved": "57%"}, "Tauc gap": {"bar": "missed, with an error in a change of 23%, against a bar of 9% and 39% for predicting no change", "least_change_taken_as_resolved": "26%"}, "mean bond length": {"bar": "missed, with an error in a change of 2.7% among films, against a bar of 2% and 22% for predicting no change", "least_change_taken_as_resolved": "4%"}, "mean coordination number": {"bar": "missed, with an error in a change of 13% (15% among films), against a bar of 10% and 69% for predicting no change", "least_change_taken_as_resolved": "17%"}}}, "atoms_in_the_cell": {"O": 71, "Ta": 18, "Ti": 13}, "density_g_per_cm3": 6.216, "youngs_modulus_gpa": 81.125, "mean_coordination": 5.387, "mean_bond_length_angstrom": 1.919, "formation_energy_ev_per_atom": -3.117, "static_dielectric_constant": 23.674, "refractive_index": 2.189, "tauc_gap_ev": 4.369, "bulk_modulus_gpa": 63.623, "shear_modulus_gpa": 31.505, "electronic_dielectric_constant": 4.566, "hse06_gap_between_levels_at_gamma_ev": 4.401, "failures": [], "structure_from_the_learned_potential": {"cubic_cell_side_angstrom": 11.031, "positions_angstrom": {"O": [[1.761, 0.452, 9.096], [3.421, 7.649, 4.811], [0.01, 6.167, 5.922], [4.894, 7.072, 8.007], [9.509, 5.477, 3.174], [9.151, 2.482, 3.162], [10.482, 7.449, 1.895], [7.091, 4.166, 3.86], [3.487, 7.999, 10.124], [2.305, 6.351, 6.786], [4.623, 8.182, 2.34], [0.847, 9.271, 10.237], [1.43, 3.886, 7.229], [5.245, 4.409, 10.298], [6.971, 6.699, 3.16], [8.252, 4.398, 6.008], [2.754, 1.875, 6.63], [7.59, 7.83, 6.985], [10.287, 10.881, 2.714], [9.125, 8.246, 9.949], [6.314, 7.759, 10.157], [1.822, 1.459, 1.707], [4.803, 3.393, 5.271], [5.491, 9.587, 7.23], [4.692, 5.584, 3.175], [10.132, 8.497, 7.12], [4.913, 6.39, 0.642], [0.556, 6.891, 8.738], [4.918, 10.702, 2.661], [8.402, 3.28, 9.816], [8.051, 8.435, 1.45], [10.03, 4.556, 8.34], [0.199, 1.63, 7.204], [7.403, 5.444, 0.851], [10.075, 2.315, 0.591], [3.779, 1.804, 3.365], [4.252, 10.629, 9.297], [3.293, 3.814, 1.047], [10.568, 3.494, 5.162], [10.029, 10.556, 8.599], [6.052, 9.823, 0.468], [6.203, 1.158, 4.475], [10.364, 5.245, 0.258], [4.451, 1.307, 0.879], [2.857, 5.479, 9.373], [5.857, 3.19, 1.748], [2.323, 8.869, 8.06], [10.196, 10.665, 5.582], [2.001, 6.205, 0.837], [0.801, 3.093, 9.706], [3.261, 9.856, 0.575], [6.147, 8.913, 4.653], [6.269, 3.924, 7.489], [4.151, 10.813, 5.216], [9.063, 8.358, 4.286], [8.921, 10.867, 0.277], [6.078, 1.642, 9.691], [7.395, 0.93, 1.941], [5.696, 6.222, 5.545], [1.345, 6.293, 3.501], [1.111, 1.154, 4.618], [7.915, 10.533, 6.396], [7.551, 5.604, 8.934], [0.843, 8.81, 4.963], [2.172, 3.59, 4.327], [2.048, 10.111, 3.106], [3.492, 2.533, 9.366], [8.481, 2.065, 7.494], [0.788, 3.978, 2.171], [7.103, 9.951, 9.074], [5.433, 1.102, 6.923]], "Ta": [[0.474, 10.56, 4.131], [3.164, 0.108, 1.989], [6.216, 4.966, 2.33], [1.92, 2.18, 8.433], [3.09, 7.101, 8.388], [7.851, 9.456, 10.858], [9.251, 1.154, 1.801], [10.666, 8.601, 8.989], [8.114, 3.928, 8.008], [8.793, 7.345, 2.783], [9.661, 0.613, 7.175], [5.111, 7.423, 4.049], [5.708, 1.385, 2.672], [6.215, 4.474, 5.677], [1.564, 7.134, 5.106], [0.481, 5.817, 1.805], [10.174, 3.704, 10.319], [4.769, 8.458, 0.497]], "Ti": [[2.341, 3.034, 2.485], [4.207, 1.6, 5.539], [1.194, 2.833, 5.566], [9.151, 3.992, 4.235], [8.766, 8.919, 6.055], [5.881, 10.493, 5.594], [2.522, 9.88, 9.599], [0.476, 5.475, 7.479], [6.352, 8.293, 8.153], [4.861, 2.553, 10.611], [5.704, 0.21, 8.554], [6.486, 5.811, 10.355], [3.462, 5.328, 0.062]]}}, "structure_relaxed_by_dft": {"cubic_cell_side_angstrom": 11.024, "positions_angstrom": {"O": [[1.787, 0.429, 9.09], [3.426, 7.658, 4.832], [11.008, 6.195, 5.927], [4.898, 7.043, 8.013], [9.51, 5.477, 3.152], [9.156, 2.468, 3.19], [10.479, 7.472, 1.883], [7.087, 4.194, 3.821], [3.493, 7.945, 10.137], [2.3, 6.318, 6.792], [4.64, 8.182, 2.339], [0.852, 9.248, 10.263], [1.408, 3.881, 7.236], [5.272, 4.412, 10.278], [6.953, 6.69, 3.148], [8.229, 4.363, 5.993], [2.757, 1.895, 6.642], [7.623, 7.829, 6.956], [10.279, 10.864, 2.726], [9.108, 8.214, 9.929], [6.304, 7.757, 10.156], [1.829, 1.475, 1.698], [4.788, 3.377, 5.229], [5.513, 9.556, 7.2], [4.665, 5.594, 3.185], [10.165, 8.495, 7.119], [4.963, 6.36, 0.676], [0.536, 6.859, 8.743], [4.919, 10.697, 2.652], [8.324, 3.369, 9.844], [8.03, 8.415, 1.435], [9.986, 4.543, 8.331], [0.204, 1.606, 7.207], [7.433, 5.46, 0.826], [10.019, 2.354, 0.6], [3.766, 1.805, 3.34], [4.284, 10.556, 9.289], [3.299, 3.819, 1.026], [10.565, 3.53, 5.168], [10.019, 10.54, 8.636], [6.057, 9.846, 0.449], [6.195, 1.152, 4.473], [10.383, 5.274, 0.248], [4.469, 1.316, 0.869], [2.85, 5.444, 9.383], [5.846, 3.21, 1.751], [2.306, 8.827, 8.078], [10.182, 10.661, 5.591], [2.024, 6.24, 0.865], [0.758, 3.074, 9.692], [3.264, 9.849, 0.568], [6.162, 8.904, 4.632], [6.234, 3.914, 7.454], [4.144, 10.804, 5.212], [9.072, 8.353, 4.272], [8.924, 10.86, 0.283], [6.09, 1.624, 9.674], [7.392, 0.947, 1.952], [5.706, 6.235, 5.557], [1.338, 6.3, 3.515], [1.12, 1.151, 4.629], [7.919, 10.53, 6.403], [7.523, 5.664, 8.85], [0.87, 8.823, 5.005], [2.167, 3.579, 4.325], [2.036, 10.096, 3.086], [3.49, 2.531, 9.363], [8.467, 2.049, 7.556], [0.779, 3.985, 2.166], [7.117, 9.925, 9.048], [5.432, 1.094, 6.926]], "Ta": [[0.475, 10.547, 4.146], [3.165, 0.106, 2.002], [6.185, 5.011, 2.268], [1.898, 2.174, 8.434], [3.095, 7.064, 8.39], [7.849, 9.445, 10.845], [9.249, 1.142, 1.797], [10.664, 8.589, 8.998], [8.064, 3.922, 8.004], [8.787, 7.333, 2.771], [9.64, 0.597, 7.202], [5.105, 7.41, 4.056], [5.696, 1.408, 2.661], [6.205, 4.469, 5.625], [1.567, 7.133, 5.128], [0.483, 5.837, 1.815], [10.134, 3.733, 10.308], [4.782, 8.458, 0.497]], "Ti": [[2.331, 3.047, 2.476], [4.216, 1.603, 5.573], [1.181, 2.837, 5.57], [9.135, 3.985, 4.217], [8.799, 8.922, 6.047], [5.879, 10.475, 5.555], [2.521, 9.852, 9.618], [0.429, 5.462, 7.475], [6.369, 8.265, 8.123], [4.867, 2.556, 10.584], [5.723, 0.186, 8.553], [6.51, 5.808, 10.313], [3.46, 5.351, 0.079]]}}, "run_times": ["melt and quench on the learned potential PET-MAD-S 1.6 (with VASP's single points, to correct its pressure), 6 runs (102 atoms): 4,856 to 12,454 s each on 4 vCPUs (AMD EPYC, Intel Xeon).", "r²SCAN+rVV10 relaxation in VASP, 6 runs (102 atoms): 874 to 2,028 s each on 16 vCPUs (AMD EPYC, Intel Xeon).", "r²SCAN response to a field in VASP, 4 runs (102 atoms): 1,545 to 2,918 s each on 16 vCPUs (AMD EPYC, Intel Xeon).", "r²SCAN+rVV10 force constants in VASP, 4 runs (102 atoms): 640 to 1,084 s each on 16 vCPUs (AMD EPYC).", "r²SCAN+rVV10 elastic constants in VASP, 6 runs (102 atoms): 1,020 to 2,391 s each on 16 vCPUs (AMD EPYC, Intel Xeon).", "HSE06 levels in VASP, 4 runs (102 atoms): 311 to 452 s each on 16 vCPUs (AMD EPYC).", "r²SCAN optical spectrum in VASP, 4 runs (102 atoms): 550 to 1,140 s each on 16 vCPUs (AMD EPYC, Intel Xeon)."]}